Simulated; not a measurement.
{"formula": "PtAg4Au", "space_group": "P4/mmm", "property": "Bader charges", "method": {"name": "r²SCAN, with Bader's analysis of the density", "program": "our DFT code", "known_error": "In our tests on over 100 crystals, our DFT code's and VASP's mean charges of an element differed by 0.01 e in the median, and by about 0.3 e at most, in perchlorates, where our DFT code's match a calculation with all the electrons."}, "notes": ["A Bader charge is not an oxidation state: in a salt it's usually smaller, and in an alloy it also counts how the atoms share the space.", "Our own script averages the atoms' charges, and gives any maximum of the density on a bond between two like atoms of a non-metal or metalloid to those atoms.", "Electrons between the atoms, as in an electride, count as an atom's unless the density has a maximum there.", "The values leave out spin–orbit coupling."], "values": {"mean_charges_e": {"Pt": -0.31, "Ag": 0.13, "Au": -0.22}, "mean_basin_volumes_Å3": {"Pt": 18.2, "Ag": 16.1, "Au": 18.8}}, "structure": {"cell": {"a": 2.851, "c": 12.456}, "sites": [["Pt", "1a", 0, 0, 0], ["Ag", "2g", 0, 0, 0.3295], ["Ag", "2h", 0.5, 0.5, 0.1613], ["Au", "1d", 0.5, 0.5, 0.5]], "relaxed_in": "r²SCAN", "starting_structure": "a calculated one from the Alexandria database"}, "ground_state": {"method": "r²SCAN", "program": "our DFT code", "energy_above_hull_meV_per_atom": 34, "magnetic_order": "none"}, "run_times": {"this_property": ["Our DFT code, r²SCAN single point with Bader charges (6 atoms, 864 k-points): 20 s on 4 vCPUs (Intel Xeon)."]}}